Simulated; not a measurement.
{"formula": "TmZn", "space_group": "Pm-3m", "property": "relaxed structure and ground state", "method": {"name": "r²SCAN", "program": "VASP 6.6.1", "in_general": "The crystal is relaxed with density functional theory in VASP, a plane-wave PAW code, using r²SCAN, a meta-GGA functional, with spin. DFT starts from a learned potential's guess (PET-MAD or PET-OMat) where that lies near the starting structure, and from the starting structure too where the guess goes far. A few collinear magnetic orders are tried wherever a moment survives, and the relaxation keeps the starting symmetry unless such an order lowers it. All this is at 0 K, for perfectly ordered crystals, without zero-point energy, spin–orbit coupling, a Hubbard U or long-range dispersion forces. VASP gives the energies, forces and stresses, and our own optimiser moves the atoms and the cell, with the stress corrected for the finite cutoff.", "caveats": ["Holding 4f in the core leaves false steps in formation energy. Beyond La's own error against measurement, our sesquioxides in plain r²SCAN are bound too weakly by 0.4 eV for each Pr, 0.2 for Nd and 0.1 for Sm, Gd or Lu, and too strongly by 0.1 for Tb to Er and 0.25 for Tm.", "The steps are smaller in halides and alloys. The energy above competing phases mostly cancels these steps. A frozen 4f shell overstates the lanthanides' contraction. In our r²SCAN tests against measured cells, insulators' volumes were typically 2% too large with Pr or Nd and 1 to 2% too small with Dy to Tm, against 0.5% too large with Y, La or Lu.", "Our PAW files hold the 4f electrons of Tm in the core, as those of a trivalent ion, so its 4f moments and levels are left out unless a method treats that shell by name."]}, "notes": ["Tm is calculated as trivalent, with its 4f electrons held in the core, so their moment and levels are left out.", "Holding 4f in the core leaves false steps in formation energy. Beyond La's own error against measurement, our sesquioxides in plain r²SCAN are bound too weakly by 0.4 eV for each Pr, 0.2 for Nd and 0.1 for Sm, Gd or Lu, and too strongly by 0.1 for Tb to Er and 0.25 for Tm. The steps are smaller in halides and alloys. The energy above competing phases mostly cancels these steps. A frozen 4f shell overstates the lanthanides' contraction. In our r²SCAN tests against measured cells, insulators' volumes were typically 2% too large with Pr or Nd and 1 to 2% too small with Dy to Tm, against 0.5% too large with Y, La or Lu."], "structure": {"cell": {"a": 3.491}, "sites": [["Tm", "1a", 0, 0, 0], ["Zn", "1b", 0.5, 0.5, 0.5]], "relaxed_in": "r²SCAN", "starting_structure": "a measured one from the Crystallography Open Database", "before_relaxation": {"space_group": "Pm-3m", "cell": {"a": 3.514}, "sites": [["Tm", "1a", 0, 0, 0], ["Zn", "1b", 0.5, 0.5, 0.5]]}}, "values": {"volume_Å3_per_atom": 21.28, "density_g_per_cm3": 9.14, "band_gap_eV": 0.0, "magnetic_order_without_4f_moments": "none"}, "measured": ["Measured at an unlisted temperature: a = 3.514 Å (Sov. J. Contemp. Phys. 25, 24, 1990; COD 1539463). The relaxed volume is 1.9% smaller."], "notes_on_the_results": {"notes": ["Relaxed TmZn: space group Pm-3m, 2 atoms in the primitive cell, 21.28 Å³ per atom, 9.14 g/cm³", "Neighbours: Tm has 8 Zn at 3.02 Å and 6 Tm at 3.49 Å. Zn has 8 Tm at 3.02 Å [cube]. The shortest Zn–Zn distance is 3.49 Å.", "Formation energy: −0.410 eV per atom, from hcp Tm (space group P6_3/mmc) and hcp Zn (space group P6_3/mmc).", "Magnetism: no moments. No lower state came from starting with parallel or opposed spins. The first, coarse run had moments, which died in the relaxation. Tm's 4f moment is left out, since its 4f electrons are held in the core.", "Band gap (r²SCAN): none, so it is a metal. The density of states at the Fermi level, averaged over about 0.1 eV, is 0.74 per eV per atom."]}, "run_times": {"this_calculation": ["The learned potential PET-OMat, first guess at the structure, which DFT may not use (2 atoms): 7 s on 4 vCPUs (Intel Xeon).", "VASP, r²SCAN single point, 7 runs (light settings): from 13 s (2 atoms, 108 k-points, spin-polarised) to 71 s (4 atoms, 512 k-points, spin-polarised) on 4 vCPUs (Intel Xeon), summing to 4.2 min.", "The learned potential PET-OMat, finite-difference Hessian to precondition DFT's relaxation, 3 runs (2 atoms): 8 to 9 s each on 4 vCPUs (Intel Xeon), summing to 25 s.", "VASP, r²SCAN relaxation, 3 runs (2 atoms, 3 steps): from 80 s (2,916 k-points) to 96 s (1,024 k-points, spin-polarised) on 4 vCPUs (Intel Xeon), summing to 4.5 min.", "VASP, r²SCAN single point with band energies (2 atoms, 11×11×11 k-mesh, bands at 118 k-points): 32 s on 4 vCPUs (Intel Xeon).", "Together these used 39 vCPU-minutes."]}}